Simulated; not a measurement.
{"formula": "YScHf2As4", "space_group": "P2/m", "property": "electric field gradients and quadrupole couplings", "method": {"name": "r²SCAN", "program": "dft", "known_error": "In our tests on 74 crystals, 83 quadrupole couplings of various elements lay typically 10% from the measured ones, and within 25% four times in five, though small ones can be far off."}, "notes": ["The gradients are for atoms at rest. Vzz is the tensor's principal value of largest size. A coupling is the size of eQVzz/h, for the isotope's tabulated quadrupole moment Q (Stone, IAEA, INDC(NDS)-0833, 2021). A site's number counts its element's sites in the structure's order.", "Spin–orbit coupling is left out, which can move the gradients at and beside Hf. In our tests it moved some heavy elements' by next to nothing, and Bi's in Bi₂Se₃ by over half."], "structure": {"cell": {"a": 6.734, "b": 3.888, "c": 6.792, "beta": 109.34}, "sites": [["Y", "1a", 0, 0, 0], ["Sc", "1e", 0.5, 0.5, 0], ["Hf", "1f", 0, 0.5, 0.5], ["Hf", "1g", 0.5, 0, 0.5], ["As", "2m", 0.2536, 0, 0.7422], ["As", "2n", 0.2602, 0.5, 0.2623]], "relaxed_in": "r²SCAN", "starting_structure": "a calculated one from the Alexandria database"}, "values": {"sites": {"Y": {"Vzz_1e21_V_per_m2": 0.62, "asymmetry": 0.63}, "Sc": {"Vzz_1e21_V_per_m2": 0.48, "asymmetry": 0.34, "isotope": "45Sc", "quadrupole_coupling_size_MHz": 2.58, "highest_NQR_line_MHz": 0.546}, "Hf1": {"Vzz_1e21_V_per_m2": -3.46, "asymmetry": 0.11, "isotope": "177Hf", "quadrupole_coupling_size_MHz": 282, "highest_NQR_line_MHz": 60.4}, "Hf2": {"Vzz_1e21_V_per_m2": -3.39, "asymmetry": 0.01, "isotope": "177Hf", "quadrupole_coupling_size_MHz": 277, "highest_NQR_line_MHz": 59.3}, "As1": {"Vzz_1e21_V_per_m2": -2.43, "asymmetry": 0.11, "Vzz_axis": "along its bonds to Hf and Y", "isotope": "75As", "quadrupole_coupling_size_MHz": 18.3, "highest_NQR_line_MHz": 9.16}, "As2": {"Vzz_1e21_V_per_m2": 2.53, "asymmetry": 0.24, "Vzz_axis": "along its bonds to Hf and Sc", "isotope": "75As", "quadrupole_coupling_size_MHz": 19.0, "highest_NQR_line_MHz": 9.62}}}, "ground_state": {"method": "r²SCAN", "program": "dft", "energy_above_hull_meV_per_atom": 26, "magnetic_order": "none"}, "notes_on_the_results": {"notes": ["By Löwdin's projections, As1's p orbital along the axis of Vzz holds 1.35 electrons, and the two across it 1.34 each on average; As2's p orbital along the axis of Vzz holds 1.33 electrons, and the two across it 1.33 each on average. These counts move charge from anions to cations, so they compare only between sites with like neighbours, and to about 0.03 electron. In our tests an imbalance of under 0.2 electron followed the gradient poorly.", "At Y, Sc, Hf1 and Hf2, a coarser mesh of k-points may change the gradient by up to a quarter, or by 0.04 × 10²¹ V/m² where it is small."]}, "run_times": {"this_property": ["r²SCAN single point with electric field gradients, 2 runs (8 atoms): 23 s (1,024 k-points) and 43 s (2,420 k-points) on 16 vCPUs (AMD EPYC).", "r²SCAN single point (8 atoms, 540 k-points): 31 s on 16 vCPUs (Intel Xeon).", "Together these used 26 vCPU-minutes."]}}